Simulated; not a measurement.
{"formula": "CeYO2I2", "space_group": "P4mm", "property": "orbital make-up of the electronic states", "method": {"name": "r²SCAN+rVV10, with Löwdin's projections of the states", "program": "our DFT code", "known_error": "In our tests on 61 crystals, our DFT code and VASP agreed within 0.05 eV on a centre and 1 point on a share nine times in ten, but another choice of orbitals often changes a share by 10 to 60% of itself, and typically moves a centre by 0.1 eV, or by 0.3 for an early metal's d and 0.7 for a metal's p."}, "notes": ["Our DFT code projects the states on free atoms' orbitals, made orthogonal by Löwdin's method, and our own script averages over energy, so counts and shares are approximate.", "A shell's centre is the mean energy of the middle 80% of its filled states, over all its element's atoms, and its marks are the means around their 10% and 90% points. Its count includes its share of the bonds, so a formally empty shell has one too.", "What a shell has below the lowest energy that is counted, as in the 2s bands of N, O and F, is left out, so its count can be short.", "Energies are from the valence-band top, and states are counted down to −12 eV. A shell may have gaps between its marks, so its centre is a mean and needn't be a level. Weight in a distant band can pull a mark far out, and the centre too.", "The shares of the highest filled and the lowest empty state are means over any states that are degenerate with them. Those within 0.3 eV can differ, since a flatter band nearby can outweigh that state.", "The rest of the states lies in shells that aren't named, such as most elements' outer s, or in no orbital, as between the atoms. Most metals' empty p shells aren't projected on, so their neighbours' counts and shares take in part of that weight.", "The d shells of Ce and Y are wide enough to take in part of the neighbours' states, so their weight in the filled states can be too high.", "These states are calculated without spin–orbit coupling, which would split Ce 4f and I 5p.", "The remaining notes are on the crystal's structure and ground state.", "r²SCAN leaves the 4f electron of trivalent Ce at the Fermi level, which can make an insulator a metal. A partly filled 4f shell has several states in r²SCAN, and a calculation can end in one that is up to 0.1 eV per atom above the lowest.", "Beside the open 4f shell of trivalent Ce, Eu or Yb, the gap in r²SCAN+rVV10 usually opens at the 4f levels, and was 4 to 8 times too narrow in our tests on five oxides.", "r²SCAN+rVV10 can choose the wrong magnetic order, or give one to a crystal that really has none."], "caution": "The crystal's structure or ground state is in some doubt; see the notes after the results.", "structure": {"cell": {"a": 4.011, "c": 9.192}, "sites": [["Ce", "1a", 0, 0, 0], ["Y", "1b", 0.5, 0.5, 0.2459], ["O", "2c", 0.5, 0, 0.132], ["I", "1a", 0, 0, 0.4502], ["I", "1b", 0.5, 0.5, 0.7944]], "relaxed_in": "r²SCAN+rVV10", "starting_structure": "a calculated one from the Open Quantum Materials Database"}, "values": {"filled_shells": {"Ce 5d": {"electrons_per_atom": 1.3, "centre_eV": -5.14, "lower_mark_eV": -6.1, "upper_mark_eV": -3.4}, "Ce 4f": {"electrons_per_atom": 1.2, "centre_eV": -0.51, "lower_mark_eV": -4.3, "upper_mark_eV": 0.0}, "Y 4d": {"electrons_per_atom": 1.2, "centre_eV": -5.11, "lower_mark_eV": -5.9, "upper_mark_eV": -3.4}, "O 2p": {"electrons_per_atom": 4.8, "centre_eV": -5.01, "lower_mark_eV": -6.0, "upper_mark_eV": -3.7}, "I 5p": {"electrons_per_atom": 5.3, "centre_eV": -3.68, "lower_mark_eV": -5.1, "upper_mark_eV": -2.7}}, "shares_within_0.3_eV_of_the_valence_band_top_percent": {"Ce 4f": 97, "Ce 5d": 1, "O 2p": 1}, "shares_within_0.3_eV_of_the_conduction_band_bottom_percent": {"Ce 4f": 92, "Ce 5d": 5, "O 2p": 1, "Y 4d": 1, "I 5p": 1, "the rest": 1}, "shares_of_the_highest_filled_state_percent": {"Ce 4f": 97, "O 2p": 1, "Ce 5d": 1}, "shares_of_the_lowest_empty_state_percent": {"Ce 4f": 77, "Ce 5d": 16, "Y 4d": 2, "O 2p": 1, "the rest": 4}}, "ground_state": {"method": "r²SCAN+rVV10", "program": "our DFT code", "energy_above_hull_meV_per_atom": 14, "magnetic_order": "antiferromagnetic", "kind_of_order_is_decided_in_this_method": false}, "notes_on_the_results": {"notes": ["The remaining notes are on the crystal's structure and ground state.", "The magnetic order is undecided, since the lowest states are too close to rank with confidence."]}, "run_times": {"this_property": ["Our DFT code, r²SCAN+rVV10 single point with density of states (12 atoms, 100 k-points, 600-point k-mesh for the density of states, spin-polarised): 61 s on 16 vCPUs (Intel Xeon)."]}}